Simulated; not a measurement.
{"formula": "Bi2O3", "space_group": "P-42_1c", "property": "point defect", "of": {"defect": "N on O's site", "site": ["O", "4d", 0, 0.5, 0.4018]}, "method": {"name": "r²SCAN supercell at one k-point, searched from several starting structures in PBEsol, corrected for its size, and set against HSE06's band edges", "program": "VASP 6.6.1, with our DFT code for the band edges and the permittivity, and pydefect 0.10.1 for the correction", "known_error": "Twenty-four acceptors' levels were 0.26 eV from measured ones on average, and mostly too deep; formation energies were 0.5 eV off for Schottky and Frenkel pairs, nearly all in halides, and a like calculation of neutral oxygen vacancies was 0.8 eV off."}, "notes": ["The remaining notes are on the crystal's structure and ground state.", "A real form can lie above another if it is made at high pressure or temperature. DFT can also misrank two forms, as r²SCAN puts rutile above anatase, and hcp Co above bcc.", "With spin–orbit coupling a gap in r²SCAN is usually too narrow, so it needn't be nearer the real one than the gap without."], "caution": "Some of these results are doubtful; see the notes after them.", "structure": {"cell": {"a": 7.851, "c": 5.637}, "sites": [["Bi", "8e", 0.0271, 0.2586, 0.243], ["O", "4d", 0, 0.5, 0.4018], ["O", "8e", 0.1794, 0.2111, 0.5467]], "relaxed_in": "r²SCAN", "starting_structure": "a measured one from the Crystallography Open Database"}, "values": {"host_band_gap_eV": 2.68, "stable_charges": null, "transition_levels": [{"charges": "+3/+2", "above_valence_band_eV": 0.78, "below_conduction_band_eV": 1.9}, {"charges": "+2/+1", "above_valence_band_eV": null, "below_conduction_band_eV": null}, {"charges": "+1/-1", "above_valence_band_eV": null, "below_conduction_band_eV": null}], "formation_energy_with_fermi_level_at_valence_band_top_eV": {"+3": -0.23, "+2": 0.54, "+1": null, "0": 3.45, "-1": 4.49}, "formation_energy_with_fermi_level_in_mid_gap_eV": null, "growth_for_these_energies": {"favours_the_defect": "most", "chemical_potentials_from_elements_at_0_K_eV": {"N": -1.03, "O": -2.12}, "in_equilibrium_with": ["elemental Bi", "N₂ gas at 1000 K and 1 bar"]}, "unpaired_electrons": {"+3": null, "+2": 1, "+1": 0, "-1": 0}, "capture_of_a_carrier": {"charge_before": 0, "captures": "electron", "zero_phonon_line_eV": 1.63, "relaxation_energy_eV": 0.58, "mean_phonon_energy_meV": 43, "huang_rhys_factor": 13.4, "classical_barrier_to_nonradiative_capture_eV": 0.48, "emission_peak_if_radiative_eV": 1.05, "emission_width_at_300_K_eV": 0.45}}, "ground_state": {"method": "r²SCAN", "program": "our DFT code", "energy_above_hull_meV_per_atom": 8, "magnetic_order": "none"}, "notes_on_the_results": {"notes": ["Charges from +3 to −1 were calculated, in a supercell of 60 atoms whose images lie 9.7 Å apart. There, at one mean-value k-point, away from Γ, VASP relaxed 18 defect structures with PBEsol, and then, with r²SCAN, the best at each charge that the defect held. A relaxation stops, often at its first step in the second functional, once it is predicted to gain under 4 meV more in the first or 8 meV in the second, and that gain is counted. One that runs out of steps may have up to 50 meV left. The size correction (after Kumagai and Oba) uses a static permittivity of 19 to 42 by axis. Of two sites it is on the one that is lowest at a charge of −1, by 0.46 eV in PBEsol. Its other charges were started only there, and on another site its levels may differ.", "Aligned by the mean electrostatic potential, HSE06's valence-band top lies 0.48 eV below r²SCAN's, and its conduction-band bottom 0.14 eV above r²SCAN's, whose gap is 2.05 eV with the supercell's settings. These values leave out spin–orbit coupling, which narrows the ground state's gap by 0.17 eV. Unless it is said below, a deep level stays put while those edges move, so its depth changes by that edge's shift.", "At a charge of −1, it has 4 Bi at 2.14 to 2.49 Å, where O had 2 Bi at 2.11 Å. At a charge of +2, with one unpaired electron and 82% of the atoms' spin on one N and one O, it has 1 O at 1.31 Å and 2 Bi at 2.19 to 2.29 Å, where O had 2 Bi at 2.11 Å, and lies 0.3 Å off the site, and one O atom has moved 1.7 Å towards the defect's site. At a charge of +3, with two unpaired electrons and 60% of the atoms' spin on one N and one O, it has 1 O at 1.29 Å and 1 Bi at 2.25 Å, where O had 2 Bi at 2.11 Å (of which 1 Bi is now 2.36 Å away), and lies 0.4 Å off the site, and one O atom has moved 1.4 Å towards the defect's site.", "At a charge of 0 the defect can capture an electron from the conduction-band bottom, which frees 1.63 eV. The atoms then move, by 2.9 amu^½ Å in mass-weighted distance, and give 0.58 eV to phonons, so the emission peaks at 1.05 eV. Of that relaxation, 0.26 eV is the correction for the cell's size, mostly for the ions' polarisation beyond it. The motion and its forces are only those within the cell. By the forces that set off that motion, the phonons' mean energy is 43 meV, and so the Huang–Rhys factor is 13. That makes the band 0.37 eV wide at half its height in the cold, and 0.45 eV at 300 K. The two states' parabolas cross 0.48 eV up, which is the classical barrier to capture without light. Any error in HSE06's gap passes into these energies. This capture is at the level (0/−1), 1.05 eV above the valence-band top and 1.63 eV below the conduction-band bottom. That isn't among the levels above, since the state at a charge of 0 misses being stable by 0.27 eV where it comes nearest. In that state, with one unpaired electron and 55% of the atoms' spin on one N, it has 4 Bi at 2.21 to 2.55 Å, where O had 4 Bi at 2.11 to 2.71 Å. Stiff modes rule the phonons' mean energy, so the Huang–Rhys factor is a lower bound. In our tests in GaN, this method's emission peaks were 0.15 to 0.9 eV too low.", "The spin isn't settled, since with no unpaired electrons the charge of +3 lies only about 0.15 eV higher than with two.", "The closed shell at a charge of +1 came out unstable beside a stable open one, from whose structure it wasn't started. So a lower form or spin of it may have been missed, and its energy and levels aren't settled. That charge may be the lowest in mid-gap, so the energy there isn't settled.", "These numbers aren't settled, and are only for information. The charges that came out stable are +3, +2 and −1. With the Fermi level at the valence-band top, the formation energy came out at 2.12 eV at a charge of +1. Counted from the valence-band top, the runs put the level (+2/−1) at 1.32 eV. In mid-gap the formation energy came out at 3.15 eV.", "N₂ and O₂ are taken as no richer than at 1000 K and 1 bar, and all else is at 0 K. With the Fermi level less than 0.08 eV above the valence-band top its energy is below zero, so it would form until it had pushed the Fermi level back.", "Its structure at a charge of +1 isn't described here, and may differ by bonds that are broken or made. Each charge's spin was chosen at a k-point that splits degenerate levels, and in PBEsol unless another came close there, so a higher one may be the true one. Only the nearest neighbours are listed, so longer bonds may be left out. In such a compound of Bi, HSE06's gap may be too wide as well as too narrow, and the levels' depths err with it. The edges' error also passes into the formation energies of charged states, and of those with a shallow or localised carrier.", "The remaining notes are on the crystal's structure and ground state.", "The crystal lies 8 meV per atom above another structure of this formula, a measured one (COD 1526458) in space group P2_1/c.", "Without spin–orbit coupling, a wide gap in r²SCAN of an oxide of Bi is typically within about 10% of the measured edge of absorption."]}, "run_times": {"this_property": ["Our DFT code, r²SCAN single point (20 atoms, 24 k-points): 14 s on 4 vCPUs (AMD EPYC).", "Our DFT code, HSE06 single point (20 atoms, 36 k-points): 66 s on 16 vCPUs (AMD EPYC).", "Our DFT code, r²SCAN single point with band energies (20 atoms, 54 k-points, bands at 4 k-points): 16 s on 4 vCPUs (AMD EPYC).", "Our DFT code, r²SCAN DFPT Γ-point phonons, permittivity and Born charges with their ground state (20 atoms, 48 k-points, further k-points of its own for the field's response): 80 s on 16 vCPUs (AMD EPYC).", "pydefect, finite-size charge corrections, 28 runs: 2 to 4 s each on 4 vCPUs, summing to 66 s.", "Its runs, timed or not, include those on the perfect crystal, and any on an element, but not those behind its hull of competing phases."]}}